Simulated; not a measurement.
{"formula": "Tl2SiS3", "space_group": "P-1", "property": "point defect", "of": {"defect": "interstitial Si"}, "method": {"name": "HSE06 supercell at one k-point, with the atoms held where r²SCAN+rVV10 left them after a search in PBEsol, and corrected for its size", "program": "VASP 6.6.1, with our DFT code for the band gap and the permittivities, and pydefect 0.10.1 for the correction"}, "notes": ["Charges from +4 to 0 were calculated, in a supercell of 48 atoms whose images lie 10.7 Å apart. There, at one mean-value k-point, away from Γ, VASP relaxed 19 defect structures with PBEsol, and then, with r²SCAN+rVV10, the best at each charge that the defect held. A relaxation stops, often at its first step in the second functional, once it is predicted to gain under 4 meV more in the first or 8 meV in the second, and that gain is counted. One that runs out of steps may have up to 50 meV left. The size correction (after Kumagai and Oba) uses a static permittivity of 12 to 22 by axis.", "Each charge's spin was chosen at a k-point that splits degenerate levels, and in PBEsol unless another came close there, so a higher one may be the true one. Only its likeliest places were calculated, so a lower one may have been missed. Only the nearest neighbours are listed, so longer bonds may be left out.", "The remaining notes are on the crystal's structure and ground state.", "The gap in r²SCAN+rVV10 is typically 20 to 30% too narrow, by our tests.", "With spin–orbit coupling a gap in r²SCAN+rVV10 is usually too narrow, so it needn't be nearer the real one than the gap without."], "caution": "Some of these results are doubtful; see the notes after them.", "structure": {"cell": {"a": 6.549, "b": 6.681, "c": 8.328, "alpha": 68.2, "beta": 90.86, "gamma": 68.52}, "sites": [["Tl", "2i", 0.0592, 0.1115, 0.1713], ["Tl", "2i", 0.3112, 0.2574, 0.6098], ["Si", "2i", 0.4538, 0.4318, 0.1789], ["S", "2i", 0.1277, 0.5076, 0.2269], ["S", "2i", 0.2996, 0.7474, 0.5977], ["S", "2i", 0.479, 0.7511, 0.9962]], "relaxed_in": "r²SCAN+rVV10", "starting_structure": "a calculated one from the Materials Project"}, "values": {"host_band_gap_eV": 2.64, "stable_charges": [4, 3, 2, 1, 0], "further_charges_may_be_stable": true, "transition_levels": [{"charges": "+4/+3", "above_valence_band_eV": 0.58, "below_conduction_band_eV": 2.06}, {"charges": "+3/+2", "above_valence_band_eV": 0.65, "below_conduction_band_eV": 1.99}, {"charges": "+2/+1", "above_valence_band_eV": 1.2, "below_conduction_band_eV": 1.44}, {"charges": "+1/0", "above_valence_band_eV": 1.83, "below_conduction_band_eV": 0.81}]}, "ground_state": {"method": "r²SCAN+rVV10", "program": "our DFT code", "energy_above_hull_meV_per_atom": 0, "magnetic_order": "none"}, "notes_on_the_results": {"notes": ["VASP then ran HSE06 on five of the defect's structures and on the perfect cell, with the atoms held. Those are the states that were stable in r²SCAN or might become so, and the hybrid hasn't tested any other charge. The valence-band top is the perfect cell's highest level, moved by r²SCAN's step from its k-point to the true top, and the gap of 2.6 eV is HSE06's by our DFT code. These values leave out spin–orbit coupling, which narrows the ground state's gap by 0.13 eV.", "As the Fermi level rises through the gap, the defect's charge goes from +4 to +3, then +2, then +1, then 0. (+4/+3) lies 0.58 eV above the valence-band top and 2.06 eV below the conduction-band bottom. (+3/+2) lies 0.65 eV above the valence-band top and 1.99 eV below the conduction-band bottom. (+2/+1) lies 1.20 eV above the valence-band top and 1.44 eV below the conduction-band bottom. (+1/0) lies 1.83 eV above the valence-band top and 0.81 eV below the conduction-band bottom. No negative state was found to be stable in the gap.", "Counting from the valence-band top, the study from r²SCAN+rVV10's energies, in the same gap, has (+4/+3) at 0.36 eV; (+3/+2) at 0.58 eV; (+2/+1) at 1.14 eV; (+1/0) at 1.76 eV.", "At a charge of +2, it has 2 S at 2.23 Å, and one Tl atom has moved 0.9 Å away from it. At a charge of +1, with one unpaired electron and 64% of the atoms' spin on one Si and two Tl, it has 2 S at 2.26 Å, and one Tl atom has moved 0.9 Å away from it. At a charge of +3, with one unpaired electron and 48% of the atoms' spin on one Tl and one Si, it has 3 S at 2.18 to 2.21 Å, and one Tl atom has moved 1.1 Å away from it. At a charge of 0, it has 2 S at 2.26 to 2.38 Å, and one Tl atom has moved 0.8 Å away from it. At a charge of +4, it has 3 S at 2.14 Å and 1 Tl at 2.57 Å, and one Tl atom has moved 1.3 Å away from it.", "At a charge of +4, +2 and 0 at least one starting structure didn't settle, or rearranged the whole cell, and is left out. No run was made at a negative charge, since the search stops where PBEsol shows no level of the defect's own for more electrons, so such a state isn't ruled out.", "The charge +3 is stable by only 0.04 eV, which is within this method's error, so it may not be stable at all. In such a compound of Tl, HSE06's gap may be too wide as well as too narrow, and the levels' depths err with it.", "The remaining notes are on the crystal's structure and ground state.", "Learned potentials relaxed some other structures of this formula and put them higher, and DFT didn't calculate them, so one may still be lower."], "on_the_method": {"known_error": "This sort of defect wasn't checked systematically, but donors' levels deeper than 0.1 eV were 0.3 eV from measured ones on average, and anion vacancies' 0.5 eV."}}, "run_times": {"this_property": ["Our DFT code, r²SCAN single point (12 atoms, 36 k-points): 9 s on 4 vCPUs (AMD EPYC).", "Our DFT code, r²SCAN single point (12 atoms, 120 k-points): 8 s on 16 vCPUs (AMD EPYC).", "Our DFT code, r²SCAN single point with band energies, 2 runs (12 atoms, 36 k-points): 6 s (bands at 53 k-points) and 10 s (bands at 102 k-points) on 16 vCPUs (AMD EPYC).", "Our DFT code, r²SCAN single point with band energies, 2 runs (12 atoms, 36 k-points): 12 s (bands at 15 k-points) and 16 s (bands at 30 k-points) on 4 vCPUs (AMD EPYC).", "Our DFT code, HSE06 single point with band energies (12 atoms, 36 k-points, bands at 4 k-points): 2.4 min on 16 vCPUs (AMD EPYC).", "Our DFT code, r²SCAN single point with band energies (12 atoms, 60 k-points, bands at 4 k-points): 11 s on 4 vCPUs (AMD EPYC).", "Our DFT code, r²SCAN DFPT Γ-point phonons, permittivity and Born charges with their ground state (12 atoms, 48 k-points, further k-points of its own for the field's response): 44 s on 16 vCPUs (AMD EPYC).", "Our DFT code, r²SCAN DFPT Γ-point phonons with their ground state (12 atoms, 210 k-points): 83 s on 16 vCPUs (AMD EPYC).", "pydefect, finite-size charge corrections, 22 runs: 2 to 3 s each on 4 vCPUs (AMD EPYC), summing to 58 s.", "Its runs, timed or not, include those on the perfect crystal, and the semilocal search for the defect's structures."]}}